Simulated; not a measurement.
{"step": "CHCHCHCC* → CHCHCC* + CH*", "face": "Cu(111)", "about": "Part of a network of reactions for the thermal atomic layer deposition of Cu on itself. The slab was cut from the crystal at rev-vdW-DF2's lattice (a = 3.608 Å), and is 6.2 Å thick, with its lowest 50% of atoms held. In rev-vdW-DF2's tests of this slab with Cl, CO and an adatom, a finer k-mesh than the energies' moved an energy of adsorption by up to 0.02 eV (1.4%), a wider cell (where the site was the same) by 0.03 eV (2.2%), and more held layers by 0.04 eV (3.0%), where the percentages are of those energies' mean size.", "method": "Plane-wave PAW DFT in our DFT code. rev-vdW-DF2 made the structures and vibrations, from starts that learned potentials proposed, and r²SCAN+rVV10, optB88-vdW and RPBE are single points on those structures. optB88-vdW is close kin to rev-vdW-DF2, so their agreement shows little, and RPBE has no dispersion, so it binds large fragments too weakly. A star marks what is adsorbed. Each fragment is alone in its cell on a clean face, where a film that grows is crowded and rough. Energies are electronic, with no zero-point energy unless they say so. The slab is Cu64, with its lowest 32 atoms held, in a cell of 0.90 nm² by 22.5 Å, with a dipole correction. Its k-mesh is 2×2 shifted for structures and 4×4 shifted for energies, which are extrapolated from a Gaussian smearing of 0.2 eV. Each energy had a search for lower electronic states. rev-vdW-DF2's also tested for a magnet, and the other methods have spin only where it found one. Wavenumbers are with the slab held still, so by the reduced mass the stretch of a bond to one of its atoms is too low, by up to about half where that atom is much the lighter. Reactants and products are each at their lowest found, and apart, from runs that aren't among those timed here. Atoms count as bonded within 1.22 times the sum of their covalent radii plus 0.1 Å, and hollows of different stacking aren't told apart.", "search": "The learned potential PET-MAD began 18 scans and 40 guesses with the bonds half made, and refined the lowest, which it also tried at 24 other places. Another learned potential climbed from 32 copies of the lowest tops. DFT tried 3 of the lowest paths, and a lower one may exist. Moves between sites and conformers are taken to be faster than the step. One calculator jumped between all these structures, which is the likely cause of any warning on its trajectory's energy.", "known_errors": ["Against 15 barriers of small molecules on Ru, Rh, Ir and NiAl, derived from measurements (three are those of functionals that match molecular beams, one of them RPBE), the mean absolute error was 0.41 eV (46% of the mean size) in rev-vdW-DF2, 0.50 (55%) in r²SCAN+rVV10, 0.35 (39%) in optB88-vdW and 0.16 (18%) in RPBE. On average rev-vdW-DF2 put the 7 from the gas 0.56 eV (77%) too low, the 5 splittings on the surface 0.29 eV (31%) too low and the 3 recombinations 0.28 eV (22%) too high. In rev-vdW-DF2, 29 differences between them of over 0.2 eV (0.87 on average) were 58% off, and 86% had the right sign. So rev-vdW-DF2 missed our pass mark (0.2 eV and 25%, with differences under 50% off and 85% right in sign). RPBE met it. Trends between faces are barely tested. No measured case had a halogen, a precursor or a large ligand, or was on Mo or a silicide.", "A random 162 steps were searched again on PET-MAD alone, about three times as hard and from another seed. In rev-vdW-DF2 its top was over 0.1 eV lower (about 14% of a typical barrier) in 24, and that much higher in 11. Only 10 of the lower ones were converged saddles that lead to the products, and those were at most 0.5 eV lower.", "As a test of the program alone, VASP made r²SCAN+rVV10 single points on the same structures for 1099 steps of smaller fragments without spin. Its barriers differed from our DFT code's by a mean 0.004 eV (0.6% of their mean size), and by at most 0.03."], "outcome": "The top is a saddle that was converged on DFT's forces, with a negative curvature along its mode. DFT relaxations from its two sides gave the structures before and after it. Those could stop at 0.05 eV/Å, so either may be a shelf and no true minimum.", "top_above_the_reactants_eV": {"rev-vdW-DF2": 1.69, "r²SCAN+rVV10": 1.65, "optB88-vdW": 1.72, "RPBE": 1.86, "range": "0.21 eV, 12% of their mean size (0.07 eV without RPBE)"}, "reaction_energy_eV": {"rev-vdW-DF2": 1.36, "r²SCAN+rVV10": 1.16, "optB88-vdW": 1.42, "RPBE": 1.57, "range": "0.41 eV, 30% of their mean size (0.26 eV without RPBE)", "signs": "agree"}, "rates": {"about": "By transition-state theory, at kT/h over the highest in free energy of the top and the two sides, with no tunnelling, diffusion or count of equivalent paths. Where two fragments meet, a constant is per site, and is to be multiplied by both coverages. The adsorbate's atoms vibrate harmonically on a rigid slab, with imaginary modes and those under 50 cm⁻¹ raised to that, which understates the entropy of what is loosely bound.", "°C": [200, 300, 400], "forward": {"rev-vdW-DF2_zero_point_change_to_the_top_eV": -0.07, "rev-vdW-DF2_prefactor_over_the_top_at_300_°C_per_s": "3.3e+12", "log10_rate_constant_per_s": {"rev-vdW-DF2": [-4.7, -1.7, 0.5], "r²SCAN+rVV10": [-4.3, -1.3, 0.8], "optB88-vdW": [-5.0, -1.9, 0.3], "RPBE": [-6.5, -3.2, -0.8], "range": [2.2, 1.9, 1.6], "range_without_RPBE": [0.7, 0.6, 0.5]}}, "backward": {"rev-vdW-DF2_zero_point_change_to_the_top_eV": 0.02, "rev-vdW-DF2_prefactor_over_the_top_at_300_°C_per_s": "3.1e+12", "log10_rate_constant_per_s": {"rev-vdW-DF2": [8.7, 9.4, 9.9], "r²SCAN+rVV10": [7.1, 8.0, 8.7], "optB88-vdW": [9.2, 9.7, 10.1], "RPBE": [9.2, 9.8, 10.2], "range": [2.1, 1.8, 1.5], "range_without_RPBE": [2.1, 1.7, 1.4]}}}, "in_rev-vdW-DF2": {"apart": {"CHCHCHCC*": "C to 3 Cu (×2); C to 1 Cu", "CH*": "C to 3 Cu", "CHCHCC*": "C to 3 Cu; C to 1 Cu; C to 2 Cu"}, "along_the_path": {"before": {"eV_against_the_top_on_the_structures_mesh": -1.69, "parting_C5–C7_Å": 1.41, "bonded": "C to 3 Cu; C to 1 Cu; C to 2 Cu"}, "top": {"eV_against_the_top_on_the_structures_mesh": 0.0, "parting_C5–C7_Å": 2.25, "bonded": "C to 3 Cu (×2); C to 1 Cu (×2)"}, "after": {"eV_against_the_top_on_the_structures_mesh": -0.2, "parting_C5–C7_Å": 3.04, "bonded": "C to 3 Cu (×2); C to 1 Cu; C to 2 Cu"}}, "at_the_top": {"bonds_to_the_slab_Å": {"C1–Cu(s)": [1.94, 2.08, 2.08], "C2–Cu(s)": [2.2], "C5–Cu(s)": [1.95], "C7–Cu(s)": [1.92, 1.93, 1.93]}, "own_bonds_Å": {"C1–C2": 1.27, "C2–C3": 1.4, "C3–H4": 1.1, "C3–C5": 1.38, "C5–H6": 1.09, "C7–H8": 1.1}, "bader_charge_e": -1.17, "bader_charges_e": {"C1": -0.31, "C2": -0.37, "C3": 0.05, "H4": 0.06, "C5": -0.18, "H6": 0.04, "C7": -0.54, "H8": 0.07}, "work_function_eV": {"clean": 5.02, "with_it": 4.5}, "d_band_centre_of_the_bonded_atoms_when_clean_eV": -2.44, "largest_move_of_a_slab_atom_Å": 0.25, "wavenumbers_cm-1": "169i 145 199 232 254 326 375 400 408 427 513 566 631 712 841 900 950 1119 1238 1409 1846 3006 3031 3046", "structure_Å": "C1 0.00 0.00 1.39; C2 -0.56 -0.96 2.01; C3 -1.26 -1.96 2.70; H4 -1.55 -1.75 3.74; C5 -1.64 -3.15 2.11; H6 -2.19 -3.86 2.73; C7 0.04 -4.39 1.28; H8 0.24 -4.54 2.35; Cu(s) 1.23 0.82 0.14; Cu(s) -0.02 -1.48 -0.07; Cu(s) -1.36 0.83 0.06; Cu(s) -1.40 -3.63 0.24; Cu(s) -0.09 -5.89 0.06; Cu(s) 1.29 -3.61 0.05"}}, "run_times": ["a search for a fragment's poses with the learned potential PET-MAD (72 atoms): 828 s on 16 vCPUs (Intel Xeon).", "a search for a step's saddles with the learned potential PET-MAD (72 atoms): 974 s on 16 vCPUs (AMD EPYC).", "rev-vdW-DF2 search for a saddle and its ends in our DFT code, with the learned potential PET-MAD choosing the steps (72 atoms): 1,016 s on 16 vCPUs (AMD EPYC).", "rev-vdW-DF2 relaxation of a slab in our DFT code (64 atoms): 33 s on 16 vCPUs (AMD EPYC).", "rev-vdW-DF2 single point on a slab in our DFT code, with a search for lower electronic states, 3 runs (64 to 72 atoms): 61 to 536 s each on 16 vCPUs (AMD EPYC, Intel Xeon).", "r²SCAN+rVV10 single point on a slab in our DFT code, with a search for lower electronic states, 2 runs (64 to 72 atoms): 156 to 343 s each on 16 vCPUs (AMD EPYC, Intel Xeon).", "optB88-vdW single point on a slab in our DFT code, with a search for lower electronic states, 2 runs (64 to 72 atoms): 51 to 91 s each on 16 vCPUs (AMD EPYC).", "RPBE single point on a slab in our DFT code, with a search for lower electronic states, 2 runs (64 to 72 atoms): 42 to 56 s each on 16 vCPUs (AMD EPYC).", "searches for saddles and their ends with a learned potential, and not DFT (72 atoms): 21 s on one shared H100.", "rev-vdW-DF2 force constants of an adsorbate by finite differences in our DFT code, 2 runs (72 atoms): 234 to 441 s each on 16 vCPUs (AMD EPYC, Intel Xeon)."]}